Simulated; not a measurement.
{"formula": "Fe4TeSe3", "space_group": "Amm2", "property": "phonon spectrum", "method": {"name": "harmonic phonons by finite displacements in r²SCAN+rVV10", "program": "The DFT code for the forces and phonopy 4.13 for the interpolation, with our own scripts for the force constants and sums", "known_error": "In our tests of r²SCAN on magnetic insulators, mostly with a U, the highest optical frequency at Γ, without any longitudinal shift, was typically 1% from the measured one and at worst 35% (17 crystals), and the entropy, which lacks the spins' part, up to 22% too low (4)."}, "notes": ["The force constants are from frozen waves at 6 distinct wavevectors, on a superlattice that is at least 7 Å across.", "Its magnetic state has less symmetry than its space group, as has any distortion that comes with it, which can split modes, and where it makes two kinds of one named point, the softer is listed.", "The sums over the modes are given whether or not the crystal survives to each temperature, and leave out anharmonicity, thermal expansion and the spins' part.", "An instability between the calculated wavevectors could be missed, as could a weak one to a uniform strain.", "The Debye temperature is that of a Debye spectrum with the same mean frequency, and can lie far from the usual one, which rests on the sound waves.", "The dispersion's lines are in the reciprocal axes of the conventional cell, and run from Γ up to the wave that doubles the primitive cell. A point with * is interpolated, which is least sure for the lowest branches, and can make a real mode imaginary. On a superlattice under 10 Å across, a low mode with * can be off by half or more, as one was in our test of HfVGe. The moments make some equivalent directions unlike. Each line is only one of those, and its indices don't say which. Without the LO–TO splitting, its longitudinal modes may be too low at ζ = 0, and any interpolated point is less sure.", "Wavevectors q are in the reciprocal axes of the conventional cell.", "The values leave out spin–orbit coupling.", "The remaining notes are on the crystal's structure and ground state.", "In square sheets of Fe in tetrahedra, r²SCAN gives moments that are too large, and often a gap. Real crystals with such sheets are mostly metals, with smaller moments or, as in FeSe and LiFeAs, no magnetic order.", "r²SCAN+rVV10 can choose the wrong magnetic order, or give one to a crystal that really has none."], "caution": "Some of these results are doubtful; see the notes after them.", "structure": {"cell": {"a": 3.939, "b": 7.865, "c": 11.463}, "sites": [["Fe", "2a", 0, 0, -0.0022], ["Fe", "2a", 0, 0, 0.5], ["Fe", "4e", 0.5, 0.2519, 0.4993], ["Te", "2b", 0.5, 0, 0.3523], ["Se", "2b", 0.5, 0, 0.8735], ["Se", "4d", 0, 0.2496, 0.6232]], "relaxed_in": "r²SCAN+rVV10", "starting_structure": "a calculated one from the Materials Project"}, "values": {"has_imaginary_modes": false, "highest_frequency_cm-1": 278, "optical_frequencies_at_gamma_cm-1": [60, 62, 78, 88, 103, 110, 146, 150, 175, 184, 203, 210, 219, 223, 238, 247, 249, 250, 257, 262, 272], "frequencies_at_zone_boundary_cm-1": {"q = (0, 0, 1)": [28, 30, 43, 68, 72, 77, 89, 100, 107, 143, 146, 170, 184, 202, 210, 218, 223, 239, 246, 249, 249, 256, 260, 272], "q = (0, 1/2, 1/2)": [32, 41, 51, 55, 64, 65, 94, 106, 115, 127, 162, 165, 185, 189, 213, 224, 224, 241, 246, 246, 251, 258, 264, 272], "q = (1/2, 1/2, 1/2)": [56, 60, 64, 67, 102, 103, 112, 113, 137, 147, 151, 152, 189, 198, 199, 204, 225, 230, 234, 236, 251, 269, 270, 274], "q = (1/2, 0, 1)": [60, 63, 66, 71, 83, 88, 110, 120, 143, 150, 158, 158, 169, 184, 216, 218, 219, 231, 241, 242, 247, 256, 270, 278], "q = (1/2, 0, 0)": [68, 68, 71, 76, 83, 88, 109, 120, 138, 148, 156, 158, 168, 184, 216, 216, 220, 232, 241, 241, 248, 254, 269, 277]}, "dispersion_cm-1": {"(ζ, 0, 0)": {"ζ = 0": [0, 0, 0, 60, 62, 78, 88, 103, 110, 146, 150, 175, 184, 203, 210, 219, 223, 238, 247, 249, 250, 257, 262, 272], "ζ = 1/8*": [21, 25, 35, 56, 63, 86, 96, 104, 114, 146, 149, 171, 184, 204, 208, 215, 225, 236, 241, 250, 253, 257, 264, 270], "ζ = 1/4*": [41, 48, 58, 62, 68, 99, 101, 111, 125, 146, 147, 162, 187, 194, 199, 222, 226, 234, 236, 247, 254, 256, 268, 271], "ζ = 3/8*": [58, 64, 66, 74, 76, 95, 107, 119, 135, 148, 151, 156, 177, 190, 201, 222, 228, 232, 237, 242, 250, 256, 268, 275], "ζ = 1/2": [68, 68, 71, 76, 83, 88, 109, 120, 138, 148, 156, 158, 168, 184, 216, 216, 220, 232, 241, 241, 248, 254, 269, 277]}, "(0, ζ, 0)": {"ζ = 0": [0, 0, 0, 60, 62, 78, 88, 103, 110, 146, 150, 175, 184, 203, 210, 219, 223, 238, 247, 249, 250, 257, 262, 272], "ζ = 1/4*": [16, 27, 36, 50, 67, 71, 92, 105, 112, 136, 157, 172, 184, 199, 209, 219, 230, 238, 243, 249, 252, 258, 262, 272], "ζ = 1/2*": [34, 43, 50, 56, 62, 64, 94, 106, 116, 127, 162, 165, 185, 189, 213, 224, 224, 241, 245, 246, 251, 258, 264, 272], "ζ = 3/4*": [39, 40, 43, 56, 68, 75, 92, 104, 109, 133, 155, 168, 183, 198, 208, 219, 229, 238, 243, 249, 251, 257, 260, 273], "ζ = 1": [28, 30, 43, 68, 72, 77, 89, 100, 107, 143, 146, 170, 184, 202, 210, 218, 223, 239, 246, 249, 249, 256, 260, 272]}, "(0, 0, ζ)": {"ζ = 0": [0, 0, 0, 60, 62, 78, 88, 103, 110, 146, 150, 175, 184, 203, 210, 219, 223, 238, 247, 249, 250, 257, 262, 272], "ζ = 1/4*": [10, 11, 16, 61, 63, 78, 88, 102, 110, 146, 149, 175, 184, 203, 210, 219, 223, 238, 247, 249, 250, 257, 261, 272], "ζ = 1/2*": [20, 21, 30, 64, 66, 77, 89, 101, 109, 145, 148, 173, 184, 203, 210, 218, 223, 238, 246, 249, 249, 256, 261, 272], "ζ = 3/4*": [26, 27, 39, 67, 70, 77, 89, 100, 108, 144, 146, 171, 184, 202, 210, 218, 223, 239, 246, 249, 249, 256, 261, 272], "ζ = 1": [28, 30, 43, 68, 72, 77, 89, 100, 107, 143, 146, 170, 184, 202, 210, 218, 223, 239, 246, 249, 249, 256, 260, 272]}}, "density_of_states": {"bin_width_cm-1": 20, "percent_of_modes": [0, 3, 9, 8, 5, 9, 5, 7, 5, 7, 7, 12, 13, 9]}, "mean_frequency_cm-1": 165, "mean_frequency_by_element_cm-1": {"Fe": 189, "Te": 115, "Se": 150}, "debye_temperature_of_the_mean_frequency_K": 317, "widest_gap_cm-1": 0, "zero_point_energy_meV_per_atom": 30.7, "vibrational_free_energy_meV_per_atom": {"50 K": 30, "100 K": 25, "200 K": 5, "298 K": -27, "600 K": -166, "1000 K": -409}, "vibrational_entropy_J_per_K_mol_atoms": {"50 K": 4.7, "100 K": 12.8, "200 K": 26.0, "298 K": 35.1, "600 K": 52.0, "1000 K": 64.6}, "isochoric_heat_capacity_J_per_K_mol_atoms": {"50 K": 7.7, "100 K": 15.8, "200 K": 21.8, "298 K": 23.4, "600 K": 24.6, "1000 K": 24.8}, "isochoric_specific_heat_at_298_K_J_per_g_K": 0.319, "mean_on_site_force_constant_N_per_m": {"Fe": 134, "Te": 129, "Se": 130}, "rms_displacement_along_one_axis_at_298_K_Å": {"Fe": 0.113, "Te": 0.111, "Se": 0.114}, "rms_displacement_along_one_axis_at_0_K_Å": {"Fe": 0.047, "Te": 0.04, "Se": 0.045}, "rms_displacement_by_axis_at_298_K_Å": {"Fe": {"a": 0.099, "b": 0.1, "c": 0.136}, "Te": {"a": 0.107, "b": 0.114, "c": 0.111}, "Se": {"a": 0.112, "b": 0.112, "c": 0.119}}}, "ground_state": {"method": "r²SCAN+rVV10", "program": "dft", "energy_above_hull_meV_per_atom": 3, "magnetic_order": "antiferromagnetic"}, "notes_on_the_results": {"notes": ["No Born charges could be had, so the LO–TO splitting is left out near Γ, and the top of each band of modes may be too low. So may the highest frequency, and any gap between the bands may be too wide or not be real.", "The zone's boundary is listed only where a wave doubles the cell. The softest mode there has 43% of its kinetic energy on Se, 39% on Fe and 18% on Te, and moves the atoms mostly along b.", "The spectrum has no gap wider than 6 cm⁻¹.", "The displacements are rough, since they rest on long waves that slide layers, chains or molecules past one another.", "The forces are those of its calculated antiferromagnetic order at 0 K.", "The remaining notes are on the crystal's structure and ground state.", "In its magnetic order, a distortion strains the crystal by up to 2.8% and shifts atoms by up to 0.02 Å, which is averaged out in the structure that is given."]}, "run_times": {"this_property": ["r²SCAN+rVV10 single point, 117 runs (spin-polarised): from 29 s (16 atoms, 160 k-points) to 4.3 min (32 atoms, 80 k-points) on 16 vCPUs (AMD EPYC), summing to 4.2 h.", "PBEsol+U single point (16 atoms, 30 k-points, spin-polarised): 16 s on 4 vCPUs (AMD EPYC).", "PBEsol+U single point (16 atoms, 128 k-points, spin-polarised): 19 s on 16 vCPUs (AMD EPYC).", "PBEsol+U relaxation, 2 runs (16 atoms, spin-polarised): 22 s (60 k-points, 7 steps) and 24 s (128 k-points, 2 steps) on 16 vCPUs (AMD EPYC).", "PBEsol+U single point with band energies, 3 runs (16 atoms, 128 k-points, spin-polarised): from 25 s (bands at 15 k-points) to 78 s (bands at 111 k-points) on 16 vCPUs (AMD EPYC), summing to 2.2 min.", "PBEsol+U DFPT permittivity and Born charges with their ground state, 2 runs (16 atoms, spin-polarised): 19 min (128 k-points, 512-point k-mesh for the field's response in a reduced basis) and 3.5 h (432 k-points) on 32 vCPUs.", "phonopy, phonon spectrum and thermal properties from given force constants (8 atoms): 2 s on 4 vCPUs (Intel Xeon).", "phonopy, phonon density of states from given force constants (8 atoms): 1 s on 4 vCPUs (Intel Xeon).", "phonopy, phonon dispersion from given force constants (8 atoms): 2 s on 4 vCPUs (Intel Xeon).", "Together these used 190 vCPU-hours."]}}